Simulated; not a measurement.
{"formula": "YOF", "space_group": "P4/nmm", "property": "lattice thermal conductivity", "of": {"temperature_K": 600}, "method": {"name": "the phonons' Boltzmann equation with three-phonon, four-phonon and isotope scattering, and wave-like tunnelling between branches, on forces from r²SCAN", "program": "The DFT code, phono3py 4.13 and FourPhonon 1.3, with our own scripts for the force constants", "known_error": "In our tests near 300 K, some in PBEsol, crystals that were too anharmonic for this method or had imaginary modes came out at 0.3 to 4 times the measured value."}, "notes": ["The crystal is taken as perfectly ordered, and any mixing of its elements on one kind of site, as in a solid solution, would usually lower the conductivity, and greatly if their masses differ widely.", "Wavevectors q are in the reciprocal axes of the conventional cell.", "The remaining notes are on the crystal's structure and ground state.", "A real form can lie above another if it is made at high pressure or temperature. DFT can also misrank two forms, as r²SCAN puts rutile above anatase, and hcp Co above bcc.", "The gap in r²SCAN is typically 20 to 30% too narrow, by our tests."], "caution": "Some of these results are doubtful; see the notes after them.", "values": {"conductivity_W_per_m_K": null}, "structure": {"origin_choice": 2, "cell": {"a": 3.833, "c": 5.45}, "sites": [["Y", "2c", 0.25, 0.25, 0.2113], ["O", "2a", 0.75, 0.25, 0], ["F", "2b", 0.75, 0.25, 0.5]], "relaxed_in": "r²SCAN", "starting_structure": "a calculated one from the Materials Project"}, "ground_state": {"method": "r²SCAN", "program": "dft", "energy_above_hull_meV_per_atom": 17, "magnetic_order": "none"}, "notes_on_the_results": {"notes": ["The conductivity isn't settled, since at 600 K the calculated widths of its phonons are on average 10.5% of their frequencies, and we trust this perturbation theory only up to 8%. The fitted force constants give no imaginary phonon.", "The solution itself came to 3.20 W/(m K), as a mean over directions. That and the figures below may be far off, and count as no values. In our tests, crystals that were too anharmonic mostly came out at 0.4 to 0.9 times their measured conductivities, but CuI at 4 times. The force constants were fitted to the forces in 108 randomly displaced supercells, with Born charges found by perturbation theory with r²SCAN.", "By direction, the solution came to 3.77 W/(m K) in the plane of a and b, and 2.06 along c.", "The heat capacity is 2.95 MJ/(m³ K). In displacements as large as classical thermal motion's, the cubic forces are 20% of the harmonic ones. The strongest bonds set that figure, which says little of a loosely held atom. Over all the modes, most of which carry little heat, the phonons' widths are on average 10.5% of their frequencies. Four-phonon collisions make 15% of the scattering of those that carry the heat.", "Half of the heat is carried by phonons below 139 cm⁻¹, and nine tenths below 463, in a spectrum that reaches 624. Half is carried by free paths of over 1.6 nm, in modes that hold 6.6% of the heat capacity. Half is carried by phonons that are faster than 3.8 km/s, and half by those that live longer than 0.41 ps. These medians follow whichever modes still carry the heat, so more scattering can raise them.", "By frequency, in steps of 50 cm⁻¹ from zero, the shares of the heat are 16, 24, 12, 9, 5, 4, 3, 6, 9 and 8%, with 4% above 500. By branch, counted from the lowest at each wavevector, the first 6 carry 14, 23, 15, 4, 4 and 3%, and the other 12 together 38%.", "These are the 8 modes with the largest shares of the heat on this mesh of 2,025 wavevectors, each with its number of equivalent wavevectors, its frequency, speed and lifetime, and their joint share: branch 2 at q = (1/15, 0, 0), ×4, 27 cm⁻¹, 4.6 km/s, 24 ps, 3.4%; branch 2 at q = (1/15, 1/15, 1/9), ×8, 47 cm⁻¹, 4.5 km/s, 8.0 ps, 1.9%; branch 2 at q = (1/15, 0, 1/9), ×8, 36 cm⁻¹, 4.2 km/s, 6.9 ps, 1.6%; branch 3 at q = (0, 0, 1/9), ×2, 48 cm⁻¹, 7.0 km/s, 7.7 ps, 1.6%; branch 1 at q = (1/15, 0, 1/9), ×8, 32 cm⁻¹, 4.1 km/s, 6.9 ps, 1.5%; branch 3 at q = (1/15, 0, 1/9), ×8, 54 cm⁻¹, 6.1 km/s, 2.9 ps, 1.4%; branch 3 at q = (1/15, 1/15, 0), ×4, 60 cm⁻¹, 7.2 km/s, 4.4 ps, 1.4%; branch 3 at q = (1/15, 0, 0), ×4, 37 cm⁻¹, 6.2 km/s, 4.9 ps, 1.3%. The modes nearest Γ also stand for the longer waves that the mesh misses, so their shares, and those of the lowest frequencies, depend on the mesh. The four-phonon rates are sampled at random, so the lifetime and share of a mode that is scattered mostly that way can be far off.", "It would be 15% higher without four-phonon scattering, the same with one isotope of each element, and 1% lower by relaxation times, which treat every collision as resisting the flow. Tunnelling between modes gives 19% of it, or 0.61 W/(m K), which is left out of the shares of the heat above. Tunnelling isn't calculated again for any figure in grains, with one isotope or without four-phonon scattering. Our own correction for the longest sound waves, which phono3py's mesh samples poorly, gives 5% of the conductivity. In grains of 100 nm, whose walls scatter every phonon, it is 2.98 W/(m K), or 93% as much.", "At 600 K its phonons are strongly damped. Heat then also shifts their frequencies, which is left out, and can change the value by a third or more.", "A separate calculation of its harmonic spectrum, by frozen waves, found no imaginary mode at its own wavevectors.", "The remaining notes are on the crystal's structure and ground state.", "The crystal lies 17 meV per atom above another structure of this formula, a measured one (COD 2106385) in space group R-3m."]}, "run_times": {"this_property": ["Drawing of randomly displaced supercells: 1 s on 4 vCPUs (Intel Xeon).", "r²SCAN single point, 112 runs: from 5 s (18 atoms, 16 k-points) to 17 s (30 atoms, 16 k-points) on 4 vCPUs (AMD EPYC), summing to 17 min.", "r²SCAN DFPT permittivity and Born charges with their ground state (6 atoms, 108 k-points, 108-point k-mesh for the density and further k-points of its own for the field's response): 9 s on 4 vCPUs (AMD EPYC).", "phono3py and FourPhonon, phonon Boltzmann transport with three-phonon scattering and randomly sampled four-phonon processes, after a fit of force constants to given forces (6 atoms, 2,025 three-phonon q-points): 4.1 min on 16 vCPUs (AMD EPYC).", "Together these used 2.3 vCPU-hours."]}}